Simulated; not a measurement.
{"formula": "YWFe11", "space_group": "Imm2", "property": "magnetic ground state among collinear orders", "method": {"name": "r²SCAN", "program": "dft", "known_error": "On metals of V to Ni other than oxides and halides in our tests, it told rightly whether a magnet has a net moment or is an antiferromagnet in 82 of 96, made strong magnets' net moments 14% too large on average, and gave moments to 13 of 22 that have no magnetic order. Its competing phases and elements may have used any of our builds. Put on one zero, their energies agreed within 0.13 meV per atom in nine of ten, but about one magnetic run in fifty ended in another state."}, "notes": ["The moments are spins alone, and a site's is that within a sphere whose radius is about 0.4 of its atom's shortest bond.", "A label such as Fe1 counts that element's sites, in the structure's order.", "The values with spin–orbit coupling rest on a further run, with no atom moved and the spins started along c. All the others leave it out.", "The polarisation is averaged over about 0.1 eV.", "Moments that are too large can reverse the polarisation's sign, as they do in iron.", "r²SCAN puts the magnetic metals Cr, Fe and Co too low in energy beside many of their compounds, so one that has been made can seem unstable, most of all where that element is among its competing phases.", "In our tests r²SCAN made most magnetic metals' net moments too large, a few by over half. A weak moment can be several times too large, and even a large one may not be real.", "The magnetic orders were compared without spin–orbit coupling, which is strong on W, and can change which is lowest."], "caution": "Some of these results are doubtful; see the notes after them.", "structure": {"cell": {"a": 4.785, "b": 8.466, "c": 8.568}, "sites": [["Y", "2a", 0, 0, 0], ["W", "2a", 0, 0, 0.3712], ["Fe", "2a", 0, 0, 0.6499], ["Fe", "2b", 0, 0.5, 0.2752], ["Fe", "2b", 0, 0.5, 0.7365], ["Fe", "4d", 0, 0.2864, 0.5093], ["Fe", "4d", 0, 0.3565, 0.0088], ["Fe", "8e", 0.249, 0.2492, 0.7563]], "relaxed_in": "r²SCAN", "starting_structure": "a guess, made by putting other elements into another crystal's structure, and relaxing or resizing it with learned potentials"}, "values": {"magnetic_order": "ferrimagnetic", "kind_of_order_is_decided_in_this_method": true, "net_moment_μB_per_formula_unit": 25.92, "magnetisation_T": 1.74, "site_moments_μB": {"Y": -0.33, "W": -0.71, "Fe1": 2.6, "Fe2": 2.78, "Fe3": 2.57, "Fe4": 2.81, "Fe5": 2.93, "Fe6": 2.47}, "spin_polarisation_at_fermi_level_percent": 7, "with_spin_orbit": {"sizes_of_spin_moments_μB": {"Y": 0.34, "W": 0.7, "Fe": {"from": 2.46, "to": 2.92}}, "net_spin_moment_μB_per_formula_unit": 25.86}, "without_it_on_the_same_k_points": {"sizes_of_spin_moments_μB": {"Y": 0.34, "W": 0.71, "Fe": {"from": 2.46, "to": 2.93}}, "net_spin_moment_μB_per_formula_unit": 25.84}, "list_of_orders": [{"order": "parallel spins on Fe1, Fe2, Fe3, Fe4, Fe5 and Fe6 with W opposed", "energy_meV_per_magnetic_atom": 0}, {"order": "spins opposed in none of the Fe6–Fe6 pairs at 2.38 Å, none of the Fe2–Fe6 pairs at 2.43 Å, all of the Fe3–Fe6 pairs at 2.44 Å, none of the Fe4–Fe6 pairs at 2.45 Å, none at 2.50 Å and none of the Fe2–Fe5 pairs at 2.59 Å", "energy_meV_per_magnetic_atom": 68}, {"order": "spins opposed in none of the Fe6–Fe6 pairs at 2.38 Å, all of the Fe2–Fe6 pairs at 2.43 Å, none of the Fe3–Fe6 pairs at 2.44 Å, none of the Fe4–Fe6 pairs at 2.45 Å, none at 2.50 Å and all of the Fe2–Fe5 pairs at 2.59 Å", "energy_meV_per_magnetic_atom": 83}, {"order": "spins opposed in all of the Fe6–Fe6 pairs at 2.38 Å, half of the Fe2–Fe6 pairs at 2.43 Å, half of the Fe3–Fe6 pairs at 2.44 Å, half of the Fe4–Fe6 pairs at 2.45 Å, half at 2.50 Å and none of the Fe2–Fe5 pairs at 2.59 Å", "energy_meV_per_magnetic_atom": 255}]}, "ground_state": {"method": "r²SCAN", "program": "dft", "energy_above_hull_meV_per_atom": 61}, "notes_on_the_results": {"notes": ["By their coarse meshes of k-points, the list's energies can be several meV off.", "This is the lowest state found from 47 collinear starts. The list's distances and energies, per Fe, are from rougher runs with fewer k-points, on the structure relaxed from parallel spins. With the two compared states relaxed and with the full k-points, the best other state whose large spins aren't parallel lies 64 meV per Fe higher. The list leaves out further states, from +107 up."]}}